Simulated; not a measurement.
{"formula": "Sr3Mg3Ag2", "space_group": "Pnma", "property": "Bader charges", "method": {"name": "r²SCAN, with Bader's analysis of the density", "program": "our DFT code", "known_error": "In our tests on over 100 crystals, our DFT code's and VASP's mean charges of an element differed by 0.01 e in the median, and by about 0.3 e at most, in perchlorates, where our DFT code's match a calculation with all the electrons."}, "notes": ["Sites are numbered by element in the order of the structure's list, and are given only where an element's atoms differ by 0.05 e or more.", "A Bader charge is not an oxidation state: in a salt it's usually smaller, and in an alloy it also counts how the atoms share the space.", "Our own script averages the atoms' charges, and gives any maximum of the density on a bond between two like atoms of a non-metal or metalloid to those atoms.", "Electrons between the atoms, as in an electride, count as an atom's unless the density has a maximum there."], "values": {"mean_charges_e": {"Sr": 1.24, "Mg": 0.4, "Ag": -2.45}, "charges_of_unlike_sites_e": {"Mg1": -0.2, "Mg2": 0.7}, "mean_basin_volumes_Å3": {"Sr": 24.2, "Mg": 24.4, "Ag": 50.2}}, "structure": {"cell": {"a": 8.805, "b": 17.533, "c": 6.377}, "sites": [["Sr", "4c", 0.1736, 0.25, 0.1291], ["Sr", "8d", 0.0354, 0.1088, 0.6096], ["Mg", "4c", 0.3305, 0.25, 0.6126], ["Mg", "8d", 0.1715, 0.0339, 0.102], ["Ag", "8d", 0.1186, 0.6081, 0.8845]], "relaxed_in": "r²SCAN", "starting_structure": "a calculated one from the Alexandria database"}, "ground_state": {"method": "r²SCAN", "program": "our DFT code", "energy_above_hull_meV_per_atom": 42, "magnetic_order": "none"}, "run_times": {"this_property": ["Our DFT code, r²SCAN single point with Bader charges (32 atoms, 96 k-points): 35 s on 16 vCPUs (AMD EPYC)."]}}